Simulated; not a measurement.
{"formula": "CeOsP2", "space_group": "R-3m", "property": "orbital make-up of the electronic states", "method": {"name": "r²SCAN, with Löwdin's projections of the states", "program": "our DFT code", "known_error": "In our tests on 61 crystals, our DFT code and VASP agreed within 0.05 eV on a centre and 1 point on a share nine times in ten, but another choice of orbitals often changes a share by 10 to 60% of itself, and typically moves a centre by 0.1 eV, or by 0.3 for an early metal's d and 0.7 for a metal's p."}, "notes": ["Our DFT code projects the states on free atoms' orbitals, made orthogonal by Löwdin's method, and our own script averages over energy, so counts and shares are approximate.", "A shell's centre is the mean energy of the middle 80% of its filled states, over all its element's atoms, and its marks are the means around their 10% and 90% points. Its count includes its share of the bonds, so a formally empty shell has one too.", "Energies are from the valence-band top, and states are counted down to −12 eV, or −17 for Ce 5d and P 3p. A shell may have gaps between its marks, so its centre is a mean and needn't be a level. Weight in a distant band can pull a mark far out, and the centre too.", "The shares of the highest filled and the lowest empty state are means over any states that are degenerate with them. Those within 0.3 eV can differ, since a flatter band nearby can outweigh that state.", "The rest of the states lies in shells that aren't named, such as most elements' outer s, or in no orbital, as between the atoms. Most metals' empty p shells aren't projected on, so their neighbours' counts and shares take in part of that weight.", "The d shell of Ce is wide enough to take in part of the neighbours' states, so its weight in the filled states can be too high.", "These states are calculated without spin–orbit coupling, which would split Ce 4f and Os 5d.", "The remaining notes are on the crystal's structure and ground state.", "r²SCAN leaves the 4f electron of trivalent Ce at the Fermi level, which can make an insulator a metal. A partly filled 4f shell has several states in r²SCAN, and a calculation can end in one that is up to 0.1 eV per atom above the lowest."], "caution": "The crystal's structure or ground state is in some doubt; see the notes after the results.", "structure": {"cell": {"a": 3.893, "c": 16.022}, "sites": [["Ce", "3a", 0, 0, 0], ["Os", "3b", 0, 0, 0.5], ["P", "6c", 0, 0, 0.2271]], "relaxed_in": "r²SCAN", "starting_structure": "a calculated one from the Alexandria database"}, "values": {"filled_shells": {"Ce 5d": {"electrons_per_atom": 2.5, "centre_eV": null, "lower_mark_eV": null, "upper_mark_eV": -0.8}, "Ce 4f": {"electrons_per_atom": 1.1, "centre_eV": -0.96, "lower_mark_eV": -3.1, "upper_mark_eV": -0.4}, "Os 5d": {"electrons_per_atom": 7.1, "centre_eV": -2.83, "lower_mark_eV": -6.4, "upper_mark_eV": -0.8}, "P 3p": {"electrons_per_atom": 3.4, "centre_eV": -3.99, "lower_mark_eV": -6.4, "upper_mark_eV": -1.1}}, "shares_within_0.3_eV_of_the_valence_band_top_percent": {"Os 5d": 46, "Ce 4f": 20, "P 3p": 17, "Ce 5d": 13, "the rest": 4}, "shares_within_0.3_eV_of_the_conduction_band_bottom_percent": {"Ce 4f": 93, "Ce 5d": 3, "Os 5d": 2, "P 3p": 1, "the rest": 1}, "shares_of_the_highest_filled_state_percent": {"Os 5d": 51, "Ce 5d": 17, "Ce 4f": 15, "P 3p": 14, "the rest": 3}, "shares_of_the_lowest_empty_state_percent": {"Ce 5d": 63, "P 3p": 16, "the rest": 21}}, "ground_state": {"method": "r²SCAN", "program": "our DFT code", "energy_above_hull_meV_per_atom": 74, "magnetic_order": "none"}, "notes_on_the_results": {"notes": ["Part of Ce 5d lies far down, among the s bands, which pull its lower mark down to −10.0 eV, and can pull its centre too, which comes out at −3.61 eV, so neither is given as a value.", "The remaining notes are on the crystal's structure and ground state.", "In r²SCAN, a gap as narrow as this crystal's is often half the real one, or less."]}, "run_times": {"this_property": ["Our DFT code, r²SCAN single point with density of states (4 atoms, 9×9×9 k-mesh, 17×17×17 k-mesh for the density of states): 18 s on 4 vCPUs (AMD EPYC)."]}}